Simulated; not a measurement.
{"formula": "Fe4O3F5", "space_group": "P-1", "property": "magnetic ordering temperature, exchange couplings and magnons", "method": {"name": "r²SCAN+U (U = 2.5 eV on Fe) fit to collinear orders' energies, with a classical Monte Carlo", "program": "The DFT code and UppASD 6.0.2", "known_error": "On oxides and fluorides with a U it was mostly too low, and came within a quarter of the measured ordering temperature for 7 of 9 in our first test but only 1 of 11 in a second, where it gave 0.1 to 2 times the measured one, and it was far too high for a ferromagnetic iodide."}, "notes": ["These values belong to the calculated collinear order, which may well not be the real one, and another order would have others.", "The couplings are from the energies of collinear orders, with the relaxed crystal held. 33 runs were made, in cells of up to 48 atoms. The k-meshes have 27 to 36 points.", "The Curie–Weiss temperature is much rougher than an ordering temperature, and can have the wrong sign where couplings compete.", "A coupling's neighbours are the number of such pairs that an atom of its first site has, on average.", "With a U the couplings and magnons may still be too strong. Classical spins order too low, which can hide that in the temperature.", "An element's sites are numbered as they come in the structure.", "The remaining notes are on the crystal's structure and ground state.", "In our tests on five chlorides and bromides, the gap in r²SCAN with a U was up to 1.5 eV too narrow. We have tested no fluoride, whose gap may be several eV too narrow.", "r²SCAN+U can choose the wrong magnetic order, or give one to a crystal that really has none."], "caution": "Some of these results are doubtful; see the notes after them.", "values": {"curie_temperature_K": null, "mean_field_temperature_K": 709, "curie_weiss_temperature_K": -829, "model_keeps_the_order": null, "magnon_bandwidth_meV": null, "mean_spins_with_what_they_induce_μB": {"Fe1": 4.0, "Fe2": 4.0, "Fe3": 5.0, "Fe4": 5.0, "Fe5": 5.0}, "chief_couplings": [{"pair": "Fe2–Fe3", "distance_Å": 2.96, "neighbours": 2, "spins": "parallel", "J_meV": -15.6}, {"pair": "Fe4–Fe5", "distance_Å": 3.06, "neighbours": 1, "spins": "parallel", "J_meV": -31.3}, {"pair": "Fe1–Fe3", "distance_Å": 3.22, "neighbours": 2, "spins": "parallel", "J_meV": -3.3}, {"pair": "Fe3–Fe5", "distance_Å": 3.38, "neighbours": 1, "spins": "opposed", "J_meV": -71.3}, {"pair": "Fe3–Fe5", "distance_Å": 3.55, "neighbours": 1, "spins": "opposed", "J_meV": -46.7}, {"pair": "Fe3–Fe5", "distance_Å": 3.75, "neighbours": 1, "spins": "opposed", "J_meV": -12.5}, {"pair": "Fe3–Fe5", "distance_Å": 3.8, "neighbours": 1, "spins": "opposed", "J_meV": -7.5}, {"pair": "Fe1–Fe4", "distance_Å": 3.42, "neighbours": 2, "spins": "opposed", "J_meV": -46.0}, {"pair": "Fe3–Fe4", "distance_Å": 3.42, "neighbours": 1, "spins": "opposed", "J_meV": -77.6}, {"pair": "Fe3–Fe4", "distance_Å": 3.69, "neighbours": 1, "spins": "opposed", "J_meV": -6.2}, {"pair": "Fe3–Fe4", "distance_Å": 3.79, "neighbours": 1, "spins": "opposed", "J_meV": -11.5}, {"pair": "Fe2–Fe4", "distance_Å": 3.44, "neighbours": 2, "spins": "opposed", "J_meV": -35.0}, {"pair": "Fe2–Fe4", "distance_Å": 3.76, "neighbours": 2, "spins": "opposed", "J_meV": -7.2}, {"pair": "Fe1–Fe5", "distance_Å": 3.5, "neighbours": 2, "spins": "opposed", "J_meV": -30.5}, {"pair": "Fe1–Fe5", "distance_Å": 3.66, "neighbours": 2, "spins": "opposed", "J_meV": -4.9}, {"pair": "Fe2–Fe5", "distance_Å": 3.78, "neighbours": 2, "spins": "opposed", "J_meV": -10.2}, {"pair": "Fe2–Fe5", "distance_Å": 3.87, "neighbours": 2, "spins": "opposed", "J_meV": -4.1}]}, "structure": {"cell": {"a": 4.663, "b": 7.683, "c": 7.839, "alpha": 105.33, "beta": 90.08, "gamma": 90.61}, "sites": [["Fe", "1a", 0, 0, 0], ["Fe", "1g", 0, 0.5, 0.5], ["Fe", "2i", 0.0471, 0.2611, 0.7398], ["Fe", "2i", 0.4415, 0.1334, 0.3604], ["Fe", "2i", 0.4811, 0.3663, 0.0997], ["O", "2i", 0.1956, 0.277, 0.5219], ["O", "2i", 0.2974, 0.4097, 0.8985], ["O", "2i", 0.2961, 0.154, 0.1411], ["F", "2i", 0.2028, 0.7723, 0.0524], ["F", "2i", 0.2128, 0.0269, 0.7541], ["F", "2i", 0.2155, 0.5343, 0.2722], ["F", "2i", 0.2991, 0.9001, 0.4011], ["F", "2i", 0.3051, 0.6628, 0.6714]], "relaxed_in": "r²SCAN+U (U = 2.5 eV on Fe)", "starting_structure": "a calculated one from the Materials Project"}, "ground_state": {"method": "r²SCAN+U", "program": "dft", "energy_above_hull_meV_per_atom": 34, "magnetic_order": "ferrimagnetic"}, "notes_on_the_results": {"notes": ["They are fitted to E = −Σ J e·e over pairs of unit vectors, so a positive J favours parallel spins. There are 21 couplings, out to 4.0 Å, which take in those of longer bonds. Of the couplings, 4 are too small to tell from none, and taken as none. The fit misses the energies by 1.6 meV per spin, where those energies span 180 meV per spin.", "All of one atom's couplings add up to: Fe1 +156, Fe2 +81.7, Fe3 +214, Fe4 +152, Fe5 +156 meV. In such a sum each counts as positive where it favours this order. In the model, parallel spins lie 186 meV per spin above this order, with the structure held.", "Cooled in UppASD, the model ends in a spiral or canted state, 0.15 meV per spin below this order. That gain is 0.2% of the cooled state's energy. In that state the Fe4–Fe5 pairs at 3.06 Å that are parallel in this order have a mean cosine of +0.62, and the Fe1–Fe4 pairs at 3.42 Å that are opposed in this order have a mean cosine of −0.92. The gain is under twice what the fit misses its own energies by, so it doesn't show which state is really lower.", "In a classical Monte Carlo (UppASD) the cooled state orders at 270 K, against 709 K in mean field. Since that state isn't the collinear order that was calculated, only the mean-field figure, which is nearly the same for both, is given as a value. In a ferrimagnet the Curie–Weiss temperature describes only the susceptibility far above the transition, and says little about the transition itself.", "With the same couplings, quantum spins that all had one S would have mean-field and Curie–Weiss temperatures (S + 1)/S times as large as these classical ones. But the model's moments differ in size, and if the real spins do too, no such factor holds."]}, "run_times": {"this_property": ["r²SCAN+U single point, 33 runs (spin-polarised): from 9 s (24 atoms, 36 k-points) to 89 s (48 atoms, 3×3×3 k-mesh) on 16 vCPUs, summing to 21 min.", "UppASD, classical Heisenberg Monte Carlo temperature scan with the model's ground state (8 spins and 34 couplings per cell, supercells of some thousands of spins): 28 s on 16 vCPUs (AMD EPYC).", "Together these used 5.8 vCPU-hours."]}}